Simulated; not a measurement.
{"property": "how strain changes a hop's barrier", "host": "zircon-type ZrSiO4", "formula": "ZrSiO4", "defect": "an interstitial B", "symbol": "B_i", "method": "Plane-wave PAW DFT, in a supercell of 180 sites with one k-point away from Γ, Gaussian smearing of 0.01 eV and no symmetry, at 0 K and without vibrations, dispersion or spin–orbit coupling. The starts are the lowest form and the highest saddle of the lowest path for long-range travel that a search with elastic bands had found in r²SCAN, without strain and with an older build. r²SCAN relaxed the atoms to 0.005 eV/Å without strain, and to 0.01 at each strain of the series. The saddle, to twice those forces, came from a minimum-mode search that tested its curvature and order once but not its ends, and was mostly followed by relaxations across that mode and our own Newton steps along it. HSE06 and PBEsol each moved the atoms again, without strain. Each method has its own lattice and elastic constants, and its cutoff's middle is 570 eV in r²SCAN, 510 eV in HSE06 and 510 eV in PBEsol. Each relaxed cell was searched for lower electronic states. A strained one starts from the unstrained structure and magnetic order, so another form may come lower under strain. Dipoles come from the stress less the perfect supercell's, averaged over the defect's own symmetry. Charged formation energies have Kumagai and Oba's correction, with r²SCAN's static permittivity and its slope in the strain. Their dipoles take the band edge's own slope, in place of the program's estimated offset. A barrier is a plain difference of energies.", "known_error": "This kind missed its check against measurements. The main methods missed five measured migration volumes, all small, by 93% of their mean size on average. Only one was in a host with a gap, germanium, where r²SCAN has the right sign but over twice the size. No saddle's anisotropy was checked. A migration volume can depend on the supercell's size, mostly in oxides and Ge. In r²SCAN a larger supercell changed 13 of 77 migration volumes by over 10% and 0.5 Å³, with a median of 19% among those. Ten of them were among the 32 in oxides, and two among the five in Ge.", "definitions": "Strain and stress are positive in tension. The conventional cell's a lies along x and its b in the plane of x and y, and tensors are listed as xx, yy, zz, yz, xz and xy. The elastic dipole is minus the formation energy's slope in the strain, with the atoms' chemical potentials fixed. The relaxation volume is that energy's slope in the pressure, where 1 Å³ is 6.24 meV/GPa. It's the crystal's change of volume at a fixed number of sites. An atom's listed neighbours are only its nearest, and may leave out bonds that are over about a tenth longer. A charged defect's values depend on where its electrons go, and have the Fermi level tied to the valence band's top unless they name the conduction band. Where a strain splits either edge, dipoles and slopes take its mean. The barrier is the saddle's energy over the lowest form's, which needn't lie beside it, and leaves out the defect's formation. The migration dipole is the saddle's less the mean over the lowest form's orientations, and a positive migration volume means that pressure raises the barrier. Under biaxial strain the crystal is a film on the named plane with a free face, and under uniaxial stress a bar along the named direction with free sides, both by linear elasticity. Slopes are for the printed orientation under each equivalent plane or direction. The series takes at each sign the one that lowers the energy most, as if the defect could turn, and does so for the form and the saddle separately, so it gives the easiest copy of this hop, which needn't be enough for long-range travel. The barrier's slopes hold only while a strain splits the lowest form's orientations by less than kT.", "notes": ["This charge needn't be the stable one at a given Fermi level.", "Without strain, one such path runs only along one line, or any equivalent one, and the search found none as low that spreads further."], "host_crystal": {"space_group": "I4_1/amd", "a_b_c_Å": {"r²SCAN": [6.623, 6.623, 5.988], "HSE06": [6.616, 6.616, 5.966], "PBEsol": [6.616, 6.616, 5.976]}, "volume_per_atom_Å3": {"r²SCAN": 10.94, "HSE06": 10.88, "PBEsol": 10.9}, "bulk_modulus_GPa": {"r²SCAN": 223, "HSE06": 223, "PBEsol": 217}, "elastic_constants_in_r²SCAN_GPa": {"C11": 417, "C12": 66, "C13": 154, "C33": 480, "C44": 110, "C66": 49}, "band_gap_eV": {"r²SCAN": 5.24, "HSE06": 6.49, "PBEsol": 4.7}, "gap_under_pressure_meV_per_GPa": {"r²SCAN": 27.6, "HSE06": 27.5, "PBEsol": 25.8}}, "lowest_form": {"charge": 3, "net_spin_μB": 0, "structure_in_r²SCAN": {"point_group_within_0.1_Å": "2", "in_words": "One B lies between the sites, with 4 O at 1.47 to 1.51 Å. The host's other largest moves are O by 0.50 Å, O by 0.49 Å, O by 0.33 Å and O by 0.33 Å.", "nearest_atoms_Å": ["B 0.00 0.00 0.00", "O 1.37 -0.17 -0.52", "O -0.17 1.37 0.52", "O -1.17 -0.22 -0.92", "O -0.22 -1.17 0.92"]}, "Bader_charges_and_volumes_in_r²SCAN": "B +2.43 e and 1.2 Å³; the perfect host's O -1.52 e and 13.3 Å³; the perfect host's Si +3.32 e and 2.8 Å³; the perfect host's Zr +2.77 e and 9.6 Å³", "elastic_dipole_eV": {"r²SCAN": [6.7, 6.7, 10.0, -2.7, 2.7, 1.7], "HSE06": [6.2, 6.2, 11.4, -2.9, 2.9, 1.7], "PBEsol": [5.6, 5.6, 11.0, -2.2, 2.2, 1.6]}, "relaxation_volume_Å3": {"r²SCAN": 5.3, "HSE06": 5.2, "PBEsol": 5.0}, "relaxation_volume_with_the_Fermi_level_at_the_conduction_band_Å3": {"r²SCAN": 18.5, "HSE06": 18.4, "PBEsol": 17.4}}, "saddle": {"charge": 3, "net_spin_μB": 0, "structure_in_r²SCAN": {"point_group_within_0.1_Å": "1", "in_words": "One B lies between the sites, with 3 O at 1.39 to 1.41 Å. The host's other largest moves are O by 0.48 Å, O by 0.42 Å and O by 0.41 Å.", "nearest_atoms_Å": ["B 0.00 0.00 0.00", "O 0.56 1.17 0.50", "O 0.53 -1.29 0.11", "O -1.11 0.21 -0.85"]}, "Bader_charges_and_volumes_in_r²SCAN": "B +2.43 e and 1.3 Å³", "elastic_dipole_eV": {"r²SCAN": [10.5, 8.8, 10.6, 6.5, -2.5, 1.7], "HSE06": [10.4, 8.1, 12.1, 6.6, -2.6, 1.8], "PBEsol": [9.1, 7.5, 11.7, 5.4, -2.2, 1.6]}, "relaxation_volume_Å3": {"r²SCAN": 7.1, "HSE06": 7.0, "PBEsol": 6.7}, "relaxation_volume_with_the_Fermi_level_at_the_conduction_band_Å3": {"r²SCAN": 20.3, "HSE06": 20.3, "PBEsol": 19.1}}, "hop": {"largest_moves_between_its_ends": "B by (0.6, 0.2, -0.8) Å", "barrier_eV": {"r²SCAN": 0.53, "HSE06": 0.57, "PBEsol": 0.55}, "migration_dipole_eV": {"r²SCAN": [3.8, 2.1, 0.5, 6.5, -2.5, 1.7], "HSE06": [4.2, 1.9, 0.6, 6.6, -2.6, 1.8], "PBEsol": [3.4, 1.9, 0.7, 5.4, -2.2, 1.6]}, "migration_volume_Å3": {"r²SCAN": 1.8, "HSE06": 1.8, "PBEsol": 1.7}, "slopes_of_the_barrier": {"meV_per_%_of_biaxial_strain": {"(0 0 1)": {"r²SCAN": -56, "HSE06": -57, "PBEsol": -48}}, "meV_per_%_of_strain_under_uniaxial_stress": {"[1 0 0]": {"r²SCAN": -36, "HSE06": -39, "PBEsol": -31}, "[0 1 0]": {"r²SCAN": -18, "HSE06": -16, "PBEsol": -14}}}, "classical_rates_with_an_assumed_prefactor_of_1e13_per_s": {"at_400_°C": {"log10_of_hops_per_s": {"r²SCAN": 9.1, "HSE06": 8.7, "PBEsol": 8.9}, "factor_at_1_GPa_of_pressure": {"r²SCAN": 0.83, "HSE06": 0.82, "PBEsol": 0.84}, "range_of_the_methods_in_decades": 0.3}}}, "agreement_of_the_methods": "Each of the defect's volumes and slopes has 3 methods. Of the 8 that aren't close to zero, they agree on every sign, and their range is a median 8% of the largest size.", "series_in_r²SCAN": {"hydrostatic_pressure": {"volume_change_%": [-1.5, 0.0, 1.5], "pressure_GPa": [3.48, 0.0, -3.21], "lowest_form": {"mean_distance_from_B_to_its_4_nearest_O_Å": [1.485, 1.489, 1.492]}, "saddle": {"mean_distance_from_B_to_its_3_nearest_O_Å": [1.399, 1.402, 1.404]}, "barrier_eV": [0.563, 0.526, 0.489]}, "biaxial_strain_on_(0 0 1)": {"strain_%": [-2.0, -1.0, 0.0, 1.0, 2.0], "stress_GPa": [-8.51, -4.05, 0.0, 3.64, 6.89], "volume_change_per_unit_strain": 1.36, "lowest_form": {"mean_distance_from_B_to_its_4_nearest_O_Å": [1.48, 1.485, 1.489, 1.492, 1.496]}, "saddle": {"mean_distance_from_B_to_its_3_nearest_O_Å": [1.397, 1.399, 1.402, 1.404, 1.406]}, "barrier_eV": [0.64, 0.582, 0.526, 0.471, 0.417]}, "uniaxial_stress_along_[1 0 0]_unless_another_is_named": {"strain_%": [-1.0, 0.0, 1.0], "stress_GPa": [-3.81, 0.0, 3.53], "volume_change_per_unit_strain": 0.65, "lowest_form": {"mean_distance_from_B_to_its_4_nearest_O_Å": [1.487, 1.489, 1.49]}, "saddle": {"direction": ["[0 1 0]", null, "[1 0 0]"], "mean_distance_from_B_to_its_3_nearest_O_Å": [1.402, 1.402, 1.404]}, "barrier_eV": [0.545, 0.526, 0.488]}}, "run_times": ["r²SCAN relaxation and search for lower states of the perfect supercell, in the DFT code (180 atoms): 416 s on 8 vCPUs (AMD EPYC).", "r²SCAN relaxation and search for lower states, in the DFT code (181 atoms): 320 s on 8 vCPUs (AMD EPYC).", "r²SCAN relaxations and searches for lower states under strain of the perfect supercell, in the DFT code, 4 runs (180 atoms): 612 to 976 s each on 8 vCPUs (AMD EPYC).", "r²SCAN relaxations and searches for lower states under strain, in the DFT code (181 atoms): 2,034 s on 8 vCPUs (AMD EPYC).", "r²SCAN saddle search and search for lower states, in the DFT code (181 atoms): 1,122 s on 8 vCPUs (AMD EPYC).", "r²SCAN saddle searches and searches for lower states under strain, in the DFT code (181 atoms): 2,685 s on 8 vCPUs (Intel Xeon).", "HSE06 relaxation and search for lower states of the perfect supercell, in the DFT code (180 atoms): 40 s on one H100.", "HSE06 relaxation and search for lower states, in the DFT code (181 atoms): 32 s on one H200.", "HSE06 saddle search and search for lower states, in the DFT code (181 atoms): 36 s on one H200.", "PBEsol relaxation and search for lower states of the perfect supercell, in the DFT code (180 atoms): 130 s on 8 vCPUs (AMD EPYC).", "PBEsol relaxation and search for lower states, in the DFT code (181 atoms): 146 s on 8 vCPUs (Intel Xeon).", "PBEsol saddle search and search for lower states, in the DFT code (181 atoms): 233 s on 8 vCPUs (Intel Xeon)."]}